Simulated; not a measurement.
{"series": "Wet etching by water, with no further water molecules: Ge(GeH₃)–GeH₃, with H or OH on the centre", "what_changes": "the number of OH groups on the centre", "about": "These values are gathered from the members' own records, and the series may have further members that aren't given here. A pair of members is compared in the methods that have both. The methods disagree on it if two put it in opposite orders, each by more than any stated margin, and it's otherwise too close to tell if one is within that margin. Signs are counted likewise. A percentage is null where the mean size is within the margin. Agreement between methods doesn't show that they're right.", "quantities": [{"quantity": "the free-energy barrier at 25 °C, in kJ/mol, as the largest rise from the separate reactants, their complex or an intermediate", "methods_and_checks": ["Each cluster is a free molecule, whose name gives the bond that breaks after a dash, or as atoms 1 and 2 of its SMILES, and one step's rate isn't a film's etch rate. The functionals' values are def2-TZVPD single points by PySCF 2.15.1, in SMD water unless another continuum is named, on B3LYP-D4's structures, which a learned potential proposed, and with B3LYP-D4's vibrations. Any CCSD(T) is Psi4 1.11's DLPNO, with MP2's correction to the basis limit and ωB97M-V's solvation. The separate reactants are the cluster alone, and the etchant with its waters, each at 1 mol/L but for water, which is pure. Every method's barrier is along the path whose top is the lowest found by ωB97M-V, though it may start from a minimum beside that path, and every method's highest free energy is on that same path, which needn't be the lowest by the other methods. These calculations missed their check against measurements. ωB97M-V's barriers are 13 kJ/mol (17%) off on average for molecules in water, and order 49 of 53 clearly different pairs rightly, but its differences are about as far off as the measured ones are large. Against films' etch rates it's 27 kJ/mol (30%) off for Si, Ge and their compounds, and 44 (54%) too low for metals' oxides. It orders only 24 of 35 clear pairs of films rightly, and wrongly makes nitride faster than silica in dilute HF, and Ge slower than Si in H₂O₂."], "members": [{"member": "GeH₂(GeH₃)–GeH₃", "note": "Direct.", "ωB97M-V": 197.8, "PBE0-D3(BJ)": 195.7, "r²SCAN-D4": 192.9, "LC-ωPBE-D3(BJ)": 218.2, "CCSD(T)": 211.8, "ωB97M-V in C-PCM": 201.8}, {"member": "Ge(GeH₃)(OH)₂–GeH₃", "note": "Direct.", "ωB97M-V": 163.2, "PBE0-D3(BJ)": 163.3, "r²SCAN-D4": 157.4, "LC-ωPBE-D3(BJ)": 182.5, "ωB97M-V in C-PCM": 166.4}], "agreement": {"margin": 4.0, "all methods": {"on_each_member's_sign": {"agree": 2, "disagree": 0}, "on_each_pair's_order": {"agree": 1, "disagree": 0}}, "PBE0-D3(BJ) against ωB97M-V": {"on_each_member's_sign": {"agree": 2, "disagree": 0}, "on_each_pair's_order": {"agree": 1, "disagree": 0}, "mean_difference": -1.0, "mean_absolute_difference_as_percent_of_the_mean_size": 0.6, "mean_absolute_difference_in_changes_between_members_as_percent_of_their_mean_size": 6.4}, "r²SCAN-D4 against ωB97M-V": {"on_each_member's_sign": {"agree": 2, "disagree": 0}, "on_each_pair's_order": {"agree": 1, "disagree": 0}, "mean_difference": -5.35, "mean_absolute_difference_as_percent_of_the_mean_size": 3.0, "mean_absolute_difference_in_changes_between_members_as_percent_of_their_mean_size": 2.6}, "LC-ωPBE-D3(BJ) against ωB97M-V": {"on_each_member's_sign": {"agree": 2, "disagree": 0}, "on_each_pair's_order": {"agree": 1, "disagree": 0}, "mean_difference": 19.8, "mean_absolute_difference_as_percent_of_the_mean_size": 11.0, "mean_absolute_difference_in_changes_between_members_as_percent_of_their_mean_size": 3.2}, "ωB97M-V in C-PCM against ωB97M-V": {"on_each_member's_sign": {"agree": 2, "disagree": 0}, "on_each_pair's_order": {"agree": 1, "disagree": 0}, "mean_difference": 3.6, "mean_absolute_difference_as_percent_of_the_mean_size": 2.0, "mean_absolute_difference_in_changes_between_members_as_percent_of_their_mean_size": 2.3}}}, {"quantity": "the path's highest free energy above the separate reactants at 25 °C, in kJ/mol", "methods_and_checks": ["Each cluster is a free molecule, whose name gives the bond that breaks after a dash, or as atoms 1 and 2 of its SMILES, and one step's rate isn't a film's etch rate. The functionals' values are def2-TZVPD single points by PySCF 2.15.1, in SMD water unless another continuum is named, on B3LYP-D4's structures, which a learned potential proposed, and with B3LYP-D4's vibrations. Any CCSD(T) is Psi4 1.11's DLPNO, with MP2's correction to the basis limit and ωB97M-V's solvation. The separate reactants are the cluster alone, and the etchant with its waters, each at 1 mol/L but for water, which is pure. Every method's barrier is along the path whose top is the lowest found by ωB97M-V, though it may start from a minimum beside that path, and every method's highest free energy is on that same path, which needn't be the lowest by the other methods. These calculations missed their check against measurements. ωB97M-V's barriers are 13 kJ/mol (17%) off on average for molecules in water, and order 49 of 53 clearly different pairs rightly, but its differences are about as far off as the measured ones are large. Against films' etch rates it's 27 kJ/mol (30%) off for Si, Ge and their compounds, and 44 (54%) too low for metals' oxides. It orders only 24 of 35 clear pairs of films rightly, and wrongly makes nitride faster than silica in dilute HF, and Ge slower than Si in H₂O₂."], "members": [{"member": "GeH₂(GeH₃)–GeH₃", "ωB97M-V": 197.8, "PBE0-D3(BJ)": 195.7, "r²SCAN-D4": 192.9, "LC-ωPBE-D3(BJ)": 218.2, "CCSD(T)": 211.8, "ωB97M-V in C-PCM": 201.8}, {"member": "Ge(GeH₃)(OH)₂–GeH₃", "ωB97M-V": 163.2, "PBE0-D3(BJ)": 163.3, "r²SCAN-D4": 157.4, "LC-ωPBE-D3(BJ)": 182.5, "ωB97M-V in C-PCM": 166.4}], "agreement": {"margin": 4.0, "all methods": {"on_each_member's_sign": {"agree": 2, "disagree": 0}, "on_each_pair's_order": {"agree": 1, "disagree": 0}}, "PBE0-D3(BJ) against ωB97M-V": {"on_each_member's_sign": {"agree": 2, "disagree": 0}, "on_each_pair's_order": {"agree": 1, "disagree": 0}, "mean_difference": -1.0, "mean_absolute_difference_as_percent_of_the_mean_size": 0.6, "mean_absolute_difference_in_changes_between_members_as_percent_of_their_mean_size": 6.4}, "r²SCAN-D4 against ωB97M-V": {"on_each_member's_sign": {"agree": 2, "disagree": 0}, "on_each_pair's_order": {"agree": 1, "disagree": 0}, "mean_difference": -5.35, "mean_absolute_difference_as_percent_of_the_mean_size": 3.0, "mean_absolute_difference_in_changes_between_members_as_percent_of_their_mean_size": 2.6}, "LC-ωPBE-D3(BJ) against ωB97M-V": {"on_each_member's_sign": {"agree": 2, "disagree": 0}, "on_each_pair's_order": {"agree": 1, "disagree": 0}, "mean_difference": 19.8, "mean_absolute_difference_as_percent_of_the_mean_size": 11.0, "mean_absolute_difference_in_changes_between_members_as_percent_of_their_mean_size": 3.2}, "ωB97M-V in C-PCM against ωB97M-V": {"on_each_member's_sign": {"agree": 2, "disagree": 0}, "on_each_pair's_order": {"agree": 1, "disagree": 0}, "mean_difference": 3.6, "mean_absolute_difference_as_percent_of_the_mean_size": 2.0, "mean_absolute_difference_in_changes_between_members_as_percent_of_their_mean_size": 2.3}}}, {"quantity": "the free energy of the whole reaction with the neutral reagent, between separate molecules with no explicit water at 25 °C, in kJ/mol", "methods_and_checks": ["Each cluster is a free molecule, whose name gives the bond that breaks after a dash, or as atoms 1 and 2 of its SMILES, and one step's rate isn't a film's etch rate. The functionals' values are def2-TZVPD single points by PySCF 2.15.1, in SMD water unless another continuum is named, on B3LYP-D4's structures, which a learned potential proposed, and with B3LYP-D4's vibrations. Any CCSD(T) is Psi4 1.11's DLPNO, with MP2's correction to the basis limit and ωB97M-V's solvation. The separate reactants are the cluster alone, and the etchant with its waters, each at 1 mol/L but for water, which is pure.", "Against eight measured equilibria, ωB97M-V's net reactions are 28 kJ/mol (109%) too favourable for the four in which HF replaces a borate's OH, and 6 (47%) off on average for the rest."], "members": [{"member": "GeH₂(GeH₃)–GeH₃", "ωB97M-V": 8.3, "PBE0-D3(BJ)": 20.3, "r²SCAN-D4": 10.3, "LC-ωPBE-D3(BJ)": 12.8, "CCSD(T)": 15.0, "ωB97M-V in C-PCM": 9.5}, {"member": "Ge(GeH₃)(OH)₂–GeH₃", "ωB97M-V": -26.6, "PBE0-D3(BJ)": -15.2, "r²SCAN-D4": -27.3, "LC-ωPBE-D3(BJ)": -22.6, "CCSD(T)": -22.3, "ωB97M-V in C-PCM": -28.3}], "agreement": {"margin": 4.0, "all methods": {"on_each_member's_sign": {"agree": 2, "disagree": 0}, "on_each_pair's_order": {"agree": 1, "disagree": 0}}, "PBE0-D3(BJ) against ωB97M-V": {"on_each_member's_sign": {"agree": 2, "disagree": 0}, "on_each_pair's_order": {"agree": 1, "disagree": 0}, "mean_difference": 11.7, "mean_absolute_difference_as_percent_of_the_mean_size": 67.0, "mean_absolute_difference_in_changes_between_members_as_percent_of_their_mean_size": 1.7}, "r²SCAN-D4 against ωB97M-V": {"on_each_member's_sign": {"agree": 2, "disagree": 0}, "on_each_pair's_order": {"agree": 1, "disagree": 0}, "mean_difference": 0.65, "mean_absolute_difference_as_percent_of_the_mean_size": 7.7, "mean_absolute_difference_in_changes_between_members_as_percent_of_their_mean_size": 7.7}, "LC-ωPBE-D3(BJ) against ωB97M-V": {"on_each_member's_sign": {"agree": 2, "disagree": 0}, "on_each_pair's_order": {"agree": 1, "disagree": 0}, "mean_difference": 4.25, "mean_absolute_difference_as_percent_of_the_mean_size": 24.4, "mean_absolute_difference_in_changes_between_members_as_percent_of_their_mean_size": 1.4}, "CCSD(T) against ωB97M-V": {"on_each_member's_sign": {"agree": 2, "disagree": 0}, "on_each_pair's_order": {"agree": 1, "disagree": 0}, "mean_difference": 5.5, "mean_absolute_difference_as_percent_of_the_mean_size": 31.5, "mean_absolute_difference_in_changes_between_members_as_percent_of_their_mean_size": 6.9}, "ωB97M-V in C-PCM against ωB97M-V": {"on_each_member's_sign": {"agree": 2, "disagree": 0}, "on_each_pair's_order": {"agree": 1, "disagree": 0}, "mean_difference": -0.25, "mean_absolute_difference_as_percent_of_the_mean_size": 8.3, "mean_absolute_difference_in_changes_between_members_as_percent_of_their_mean_size": 8.3}}}]}